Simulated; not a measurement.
{"formula": "SrNiRhCu", "space_group": "R3m", "property": "electric field gradients and quadrupole couplings", "method": {"name": "r²SCAN", "program": "our DFT code", "known_error": "In our tests on 74 crystals, 83 quadrupole couplings of various elements lay typically 10% from the measured ones, and within 25% four times in five, though small ones can be far off."}, "notes": ["The gradients are for atoms at rest. Vzz is the tensor's principal value of largest size. A coupling is the size of eQVzz/h, for the isotope's tabulated quadrupole moment Q (Stone, IAEA, INDC(NDS)-0833, 2021).", "The gradient at Ni is less sure than the known error says. In our repeats of gradients over 0.3 × 10²¹ V/m² that passed our other checks, our DFT code's and VASP's sizes differed by over a quarter at 17 of 48 sites of Ni and 12 of 44 of Ir, against 4% of all others."], "caution": "Some of these results are doubtful; see the notes after them.", "structure": {"cell": {"a": 4.183, "c": 15.557}, "sites": [["Sr", "3a", 0, 0, 0], ["Ni", "3a", 0, 0, 0.49], ["Rh", "3a", 0, 0, 0.8112], ["Cu", "3a", 0, 0, 0.1884]], "relaxed_in": "r²SCAN", "starting_structure": "a calculated one from the Alexandria database"}, "values": {"sites": {"Sr": {"Vzz_1e21_V_per_m2": -8.99, "asymmetry": 0.0, "isotope": "87Sr", "quadrupole_coupling_size_MHz": 66.3, "highest_NQR_line_MHz": 11.0}, "Ni": {"Vzz_1e21_V_per_m2": -6.76, "asymmetry": 0.0, "isotope": "61Ni", "quadrupole_coupling_size_MHz": 26.5, "highest_NQR_line_MHz": 13.2}, "Rh": {"Vzz_1e21_V_per_m2": -1.8, "asymmetry": 0.0}, "Cu": {"Vzz_1e21_V_per_m2": 5.58, "asymmetry": 0.0, "Vzz_axis": "along c", "isotope": "63Cu", "quadrupole_coupling_size_MHz": 29.7, "highest_NQR_line_MHz": 14.8}}}, "ground_state": {"method": "r²SCAN", "program": "our DFT code", "energy_above_hull_meV_per_atom": 38, "magnetic_order": "none"}, "notes_on_the_results": {"notes": ["By Löwdin's projections, Cu's d orbitals hold 9.73 electrons, and dxy + dx²−y² − (dxz + dyz)/2 − dz² is −0.06, with z along the axis of Vzz. These counts move charge from anions to cations, so they compare only between sites with like neighbours, and to about 0.03 electron. A positive imbalance makes Vzz more positive, but uneven p orbitals, which aren't counted, often outweigh it.", "At Sr, Ni and Rh, a coarser mesh of k-points may change the gradient by up to a quarter, or by 0.04 × 10²¹ V/m² where it is small."]}, "run_times": {"this_property": ["Our DFT code, r²SCAN single point with electric field gradients (4 atoms, 15,680 k-points): 39 s on 16 vCPUs (AMD EPYC).", "Our DFT code, r²SCAN single point with electric field gradients (4 atoms, 5,292 k-points): 46 s on 4 vCPUs (AMD EPYC).", "Our DFT code, r²SCAN single point (4 atoms, 3,125 k-points): 42 s on 4 vCPUs (AMD EPYC).", "Together these used 16 vCPU-minutes."]}}